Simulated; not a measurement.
{"formula": "Cu6CrO8", "space_group": "Fm-3m", "property": "orbital make-up of the electronic states", "method": {"name": "r²SCAN+U (U = 3 eV on Cu and 1 eV on Cr), with Löwdin's projections of the states", "program": "our DFT code", "known_error": "In our tests on eleven compounds of Cr to Ni, VASP's U, which acts on other orbitals than our DFT code's, gave the d states 1 to 9 points more of the valence edge, in one made the lowest empty state another band's, and moved the d states' centre up by up to 0.4 eV and the anion's p down by up to 0.6 in the five where those were compared, while another choice of orbitals often changes a share by 10 to 60% of itself."}, "notes": ["Our DFT code projects the states on free atoms' orbitals, made orthogonal by Löwdin's method, and our own script averages over energy, so counts and shares are approximate.", "A shell's centre is the mean energy of the middle 80% of its filled states, over all its element's atoms, and its marks are the means around their 10% and 90% points. Its count includes its share of the bonds, so a formally empty shell has one too.", "What a shell has below the lowest energy that is counted, as in the 2s bands of N, O and F, is left out, so its count can be short.", "Energies are from the valence-band top, and states are counted down to −12 eV. A shell may have gaps between its marks, so its centre is a mean and needn't be a level. Weight in a distant band can pull a mark far out, and the centre too.", "The U lowers the filled states of the shell that it acts on and raises the empty ones, so these figures depend on its size.", "The shares of the highest filled and the lowest empty state are means over any states that are degenerate with them. Those within 0.3 eV can differ, since a flatter band nearby can outweigh that state.", "The rest of the states lies in shells that aren't named, such as most elements' outer s, or in no orbital, as between the atoms. Most metals' empty p shells aren't projected on, so their neighbours' counts and shares take in part of that weight.", "The remaining notes are on the crystal's structure and ground state.", "In our tests on ten oxides and oxychlorides of divalent Cu, the gap in r²SCAN with a U missed measured ones by 0.4 eV on average, and was from 1.0 too narrow to 0.4 too wide.", "r²SCAN+U can choose the wrong magnetic order, or give one to a crystal that really has none."], "caution": "The crystal's structure or ground state is in some doubt; see the notes after the results.", "structure": {"cell": {"a": 9.028}, "sites": [["Cu", "24d", 0, 0.25, 0.25], ["Cr", "4a", 0, 0, 0], ["O", "32f", 0.1351, 0.1351, 0.1351]], "relaxed_in": "r²SCAN+U (U = 3 eV on Cu and 1 eV on Cr)", "starting_structure": "a calculated one, made by putting other elements into a structure from the Materials Project or the Crystallography Open Database and relaxing it with the learned potential PET-OMat"}, "values": {"filled_shells": {"Cu 3d": {"electrons_per_atom": 9.2, "centre_eV": -4.42, "lower_mark_eV": -6.7, "upper_mark_eV": -2.7}, "Cr 3d": {"electrons_per_atom": 3.9, "centre_eV": -3.63, "lower_mark_eV": -6.7, "upper_mark_eV": -2.2}, "O 2p": {"electrons_per_atom": 5.1, "centre_eV": -4.32, "lower_mark_eV": -7.2, "upper_mark_eV": -1.7}}, "shares_within_0.3_eV_of_the_valence_band_top_percent": {"O 2p": 68, "Cu 3d": 28, "Cr 3d": 1, "the rest": 3}, "shares_within_0.3_eV_of_the_conduction_band_bottom_percent": {"Cr 3d": 36, "O 2p": 28, "Cu 3d": 27, "the rest": 9}, "shares_of_the_highest_filled_state_percent": {"O 2p": 72, "Cu 3d": 27, "the rest": 2}, "shares_of_the_lowest_empty_state_percent": {"Cu 3d": 48, "Cr 3d": 23, "O 2p": 19, "the rest": 11}}, "ground_state": {"method": "r²SCAN+U", "program": "our DFT code", "energy_above_hull_meV_per_atom": 118, "magnetic_order": "antiferromagnetic"}, "notes_on_the_results": {"notes": ["The remaining notes are on the crystal's structure and ground state.", "In its magnetic order, a distortion strains the crystal by up to 0.4% and shifts atoms by up to 0.03 Å, which is averaged out in the structure that is given.", "The electrons with a U may settle in several states, and this is the lowest that a search found in this cell."]}, "run_times": {"this_property": ["Our DFT code, r²SCAN+U single point with density of states (30 atoms, 108 k-points, 726-point k-mesh for the density of states, spin-polarised): 7.1 min on 16 vCPUs (AMD EPYC)."]}}